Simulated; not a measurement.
{"formula": "ScMgZrZn", "space_group": "F-43m", "property": "magnetic ground state among collinear orders", "method": {"name": "r²SCAN", "program": "dft", "known_error": "On metals with no moment on V to Ni or in an f shell in our tests, it told rightly whether a magnet has a net moment or is an antiferromagnet in 4 of 7, gave moments to 7 of 18 that have no magnetic order, and made weak magnets' moments several times too large. Its competing phases and elements may have used any of our builds. Put on one zero, their energies agreed within 0.13 meV per atom in nine of ten, but about one magnetic run in fifty ended in another state."}, "notes": ["The moments are spins alone, and a site's is that within a sphere whose radius is about 0.4 of its atom's shortest bond."], "caution": "Some of these results are doubtful; see the notes after them.", "values": {"magnetic_order": "antiferromagnetic", "kind_of_order_is_decided_in_this_method": true, "net_moment_μB_per_formula_unit": 0.0, "site_moments_μB": {"Sc": [0.1, -0.1], "Zr": [0.43, -0.43]}, "list_of_orders": [{"order": "the ground state's order (spins opposed in 2/3 of the Zr–Zr pairs at 4.84 Å)", "energy_meV_per_magnetic_atom": -11.6}, {"order": "parallel spins (0.1 μB on Zr)", "energy_meV_per_magnetic_atom": -1.8}, {"order": "no moments", "energy_meV_per_magnetic_atom": 0}]}, "structure": {"cell": {"a": 6.848}, "sites": [["Sc", "4a", 0, 0, 0], ["Mg", "4c", 0.25, 0.25, 0.25], ["Zr", "4b", 0.5, 0.5, 0.5], ["Zn", "4d", 0.75, 0.75, 0.75]], "relaxed_in": "r²SCAN", "starting_structure": "a calculated one from the Alexandria database"}, "ground_state": {"method": "r²SCAN", "program": "dft", "energy_above_hull_meV_per_atom": 103}, "notes_on_the_results": {"notes": ["By their coarse meshes of k-points, the list's energies can be several meV off.", "Spins are opposed in 2/3 of the Zr–Zr pairs at 4.84 Å and in none at 6.85 Å. The spins form alternating (100) layers, 3.4 Å apart. Only some starts reach its moments, and DFT often gives such a metal moments that the real one lacks, so this one's may not be real.", "This is the lowest state found from six collinear starts. The list's distances and energies, per Zr, are from rougher runs with fewer k-points, on the structure relaxed from parallel spins. With the full k-points, and relaxed only where that promised a gain, this state lies 13.1 meV per Zr below the state without moments. Relaxing this order promised next to no gain, so its structure is the one to which the parallel start relaxed."]}}